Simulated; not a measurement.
{"material": "amorphous SiO₂/largely crystalline HfO₂ with an oxide layer of 50% Mg and 50% Sc", "family": "dipole layers between amorphous silica and largely crystalline hafnia", "design": {"dopant": "Sc", "codopant": "Mg", "share": 50}, "added_cations_1e14_per_cm2": {"Mg": 3.63, "Sc": 3.63}, "method": "Learned potentials made this structure. NEP89 quenched the two films, and PET-MAD relaxed them, and then, with every mass set to 25 u, melted the middle of the stack at 5000 K, held it at 3200 K for 4.5 ps, cooled it to 1400 K in 9 ps and then to 100 K, and relaxed it. r²SCAN at 500 eV (PAW, Γ point, dipole correction) then relaxed it for up to 12 steps, towards 0.12 eV/Å. Atoms tagged 0 stayed where the potentials put them, and those tagged 2 moved as one body. The undoped stacks' and crystalline oxides' values were calculated beforehand in the DFT code, with the same PAW files. A threshold shift is the vacuum step of a blank, which is the same stack with a layer of HfO₂, less this stack's.", "check_against_measurements": "This method missed its check: for six elements, differences between mean shifts were 0.32 V off, where 0.25 was allowed and predicting no change gives 0.44. That supports a large change's direction, and not its size. The other quantities are unchecked. Measured with Sc alone, in other stacks: −0.05 V for a whole film of its oxide, with fixed charge taken out (Adachi et al., ECS Transactions 11(4), 157, 2007).", "limits": "There is no silicon channel, gate metal or fixed charge, and the layer was put at the interface by hand. The potentials have no explicit long-range electrostatics. PET-MAD's energies favour large dipoles more than r²SCAN's do, so it probably exaggerates differences between layers. The slab's free faces can set its gap. The melt's height is fixed by an assumed volume for each oxide, which the added thickness mostly repeats.", "note": "This is one small glass. Its step scatters from glass to glass by 0.6 to 1.2 V, depending on the layer, so only the mean of many is a prediction. A state's shares are as the DFT code divides it among the atoms, and another division would give other shares.", "zero_of_the_shifts": "The blank only adds HfO₂ to HfO₂, which should shift nothing, yet its vacuum step lies 0.26 ± 0.05 V from that of the stack with no layer, for an unknown cause. So the zero of these shifts is unsure by about that much, and those from the blank were mostly more negative than the measured ones.", "threshold_shift_of_all_cells_V": {"mean": -0.277, "standard_error": 0.072, "cells": 128, "mean_from_the_stack_with_no_layer": -0.012}, "r2SCAN": {"vacuum_step_hafnia_less_silica_eV": -1.505, "slab_gap_eV": 4.457, "highest_filled_state_shares": {"O": 0.95, "Si": 0.01, "Hf": 0.03, "Mg": 0.0, "Sc": 0.01}, "lowest_empty_state_shares": {"O": 0.21, "Si": 0.02, "Hf": 0.01, "Mg": 0.01, "Sc": 0.76}, "threshold_shift_V": -0.494, "largest_force_left_eV_per_angstrom": 0.083, "dopants": {"Mg": {"effective_coordination_number": 4.42, "oxygen_bond_angstrom": 2.03, "share_of_its_oxygens_on_Si": 0.5, "share_of_its_oxygens_on_Hf": 0.61}, "Sc": {"effective_coordination_number": 4.5, "oxygen_bond_angstrom": 2.03, "share_of_its_oxygens_on_Si": 0.58, "share_of_its_oxygens_on_Hf": 0.53}}, "Si_O_Si_bridges": 40, "oxygens_on_one_Si": 16, "O_O_bonds": 0}, "HSE06_on_that_structure": {"vacuum_step_hafnia_less_silica_eV": -1.611, "slab_gap_eV": 5.55}, "structure_from_the_learned_potentials": {"cell_angstrom": [10.5, 10.5, 28.0], "elements": "O O O O Si O O Si O O O Si O O Si O O Si O O O O O O O O O O Si O Si O Si O O Si O Si O O O O Si O Si O O Si O O Si Si Si O O Si O O O O O Si Si O Si Si O Si Si Si O O O O O O O O O O O Hf Hf O Hf Hf O O O O O O O O O O O O O Hf O Hf O Hf O O O Hf O O O O Hf O O O O O Hf O Hf O Hf Hf Hf Hf Hf Hf Hf Hf O O O Hf Hf O O Hf O O O Hf O Hf Mg Mg O O O O O O O O Sc Mg Sc Mg O Sc Sc O", "tags": "101111010100111100110011010010011000100010010101010101110000000101001001112111112221212111222121222222121211122211112212112111112122122222221112111111111111111111", "positions_angstrom": [[0.929, 1.668, 9.981], [8.316, 8.392, 5.358], [4.929, 3.72, 11.58], [2.167, 8.889, 13.176], [5.96, 2.076, 15.783], [9.876, 2.378, 12.096], [6.318, 6.711, 5.179], [4.732, 2.122, 11.593], [1.421, 1.264, 5.433], [6.041, 10.017, 10.503], [6.534, 1.057, 5.858], [5.37, 5.598, 5.871], [3.633, 9.727, 9.99], [3.782, 5.344, 9.772], [8.741, 8.881, 11.458], [5.554, 3.376, 14.952], [9.181, 1.003, 5.499], [1.27, 0.757, 8.73], [7.951, 10.069, 12.185], [6.089, 1.453, 12.241], [0.269, 9.429, 5.634], [5.67, 9.144, 5.666], [7.463, 5.411, 13.45], [3.179, 7.593, 8.569], [2.613, 5.385, 7.474], [6.004, 6.081, 10.944], [7.86, 4.992, 8.035], [8.038, 2.604, 7.216], [4.706, 5.269, 11.204], [3.978, 0.631, 5.634], [2.709, 4.539, 6.09], [9.221, 5.973, 10.128], [2.507, 8.708, 9.515], [3.137, 3.019, 6.387], [5.168, 0.045, 7.931], [8.206, 8.943, 8.258], [1.276, 9.658, 9.116], [0.126, 0.5, 6.016], [1.202, 4.577, 5.497], [2.591, 0.856, 7.803], [3.492, 1.553, 12.409], [9.595, 8.329, 7.679], [6.825, 8.054, 5.94], [7.025, 7.471, 14.877], [2.78, 1.459, 6.302], [4.657, 1.662, 10.005], [8.992, 4.563, 5.696], [8.107, 6.844, 13.818], [10.44, 6.802, 5.705], [5.533, 9.483, 13.188], [10.389, 5.257, 6.178], [1.116, 8.187, 12.193], [3.793, 6.082, 8.314], [10.315, 9.044, 11.804], [9.476, 3.467, 9.623], [6.351, 10.356, 12.09], [3.939, 5.173, 5.202], [8.042, 10.459, 7.692], [7.034, 8.044, 7.569], [0.086, 0.824, 7.629], [4.993, 6.322, 7.271], [9.786, 8.22, 6.064], [7.77, 4.099, 6.686], [8.385, 8.824, 9.879], [9.235, 4.966, 8.905], [4.894, 0.129, 9.533], [6.305, 4.276, 6.027], [5.329, 0.082, 6.308], [0.05, 2.87, 10.705], [7.97, 1.132, 6.581], [10.423, 5.112, 7.813], [1.878, 7.809, 10.741], [4.344, 8.727, 17.199], [7.171, 0.257, 18.482], [5.801, 7.138, 22.767], [9.874, 7.166, 19.254], [2.271, 2.216, 17.714], [7.176, 7.164, 18.46], [7.341, 2.326, 16.665], [1.632, 10.345, 18.159], [8.564, 1.887, 21.004], [1.844, 8.884, 22.393], [4.43, 0.135, 21.294], [7.371, 5.297, 16.602], [9.678, 3.637, 21.294], [6.093, 5.44, 18.644], [5.842, 5.381, 20.811], [9.86, 5.657, 17.132], [9.38, 6.897, 14.809], [6.887, 8.995, 16.715], [8.243, 7.133, 22.819], [2.991, 0.134, 22.818], [3.315, 5.385, 21.005], [9.856, 0.118, 19.277], [0.55, 7.136, 22.765], [2.043, 6.302, 15.507], [5.801, 3.634, 22.768], [0.594, 8.883, 20.808], [2.992, 3.634, 22.821], [1.843, 5.384, 22.393], [8.243, 0.134, 22.817], [7.096, 8.883, 22.394], [9.444, 8.972, 17.071], [1.844, 1.882, 22.393], [3.727, 10.344, 15.338], [0.592, 5.385, 20.807], [1.684, 7.479, 18.122], [0.324, 8.93, 18.633], [4.707, 7.056, 19.143], [3.314, 1.886, 21.004], [8.566, 8.884, 21.004], [8.563, 5.386, 21.003], [8.255, 7.311, 16.698], [10.208, 3.706, 18.918], [1.266, 1.433, 14.361], [0.984, 6.652, 12.729], [8.242, 3.636, 22.821], [5.842, 1.876, 20.811], [3.292, 6.833, 16.984], [0.591, 1.876, 20.809], [10.02, 2.087, 14.083], [4.895, 1.937, 17.065], [7.094, 1.883, 22.395], [5.802, 8.91, 18.607], [5.331, 9.11, 15.194], [0.64, 5.663, 18.702], [0.613, 1.63, 18.623], [8.865, 3.739, 17.202], [4.429, 3.636, 21.297], [6.164, 1.927, 18.768], [2.992, 7.134, 22.818], [5.842, 8.882, 20.811], [4.73, 3.634, 19.175], [9.68, 0.135, 21.292], [7.095, 5.384, 22.395], [3.314, 8.884, 21.004], [0.551, 3.636, 22.763], [4.43, 7.136, 21.294], [5.802, 0.136, 22.767], [0.551, 0.135, 22.765], [4.474, 7.165, 15.059], [8.24, 0.245, 16.602], [9.659, 1.757, 17.253], [9.68, 7.135, 21.292], [2.89, 6.945, 13.852], [3.38, 0.3, 17.376], [6.336, 0.556, 15.366], [4.682, 0.171, 19.129], [8.299, 7.521, 12.32], [9.812, 3.74, 15.274], [3.576, 5.837, 12.265], [1.155, 3.986, 11.055], [4.808, 5.329, 16.997], [8.972, 0.624, 14.822], [1.867, 5.69, 11.148], [0.24, 5.582, 15.272], [3.583, 3.596, 17.556], [7.779, 5.767, 11.384], [2.388, 5.101, 17.954], [2.714, 0.336, 13.717], [5.965, 5.375, 15.114], [7.325, 3.719, 18.77]]}, "structure_after_r2SCAN": {"cell_angstrom": [10.5, 10.5, 28.0], "elements": "O O O O Si O O Si O O O Si O O Si O O Si O O O O O O O O O O Si O Si O Si O O Si O Si O O O O Si O Si O O Si O O Si Si Si O O Si O O O O O Si Si O Si Si O Si Si Si O O O O O O O O O O O Hf Hf O Hf Hf O O O O O O O O O O O O O Hf O Hf O Hf O O O Hf O O O O Hf O O O O O Hf O Hf O Hf Hf Hf Hf Hf Hf Hf Hf O O O Hf Hf O O Hf O O O Hf O Hf Mg Mg O O O O O O O O Sc Mg Sc Mg O Sc Sc O", "tags": "101111010100111100110011010010011000100010010101010101110000000101001001112111112221212111222121222222121211122211112212112111112122122222221112111111111111111111", "positions_angstrom": [[0.956, 1.689, 9.972], [8.316, 8.392, 5.358], [5.175, 3.911, 11.41], [2.312, 9.06, 13.099], [6.222, 2.506, 15.506], [10.026, 2.546, 12.072], [6.318, 6.711, 5.179], [4.883, 2.33, 11.455], [1.421, 1.264, 5.433], [6.176, 10.191, 10.388], [6.534, 1.057, 5.858], [5.37, 5.598, 5.871], [3.714, 9.775, 10.014], [3.808, 5.421, 9.791], [8.906, 9.124, 11.37], [5.807, 3.81, 14.684], [9.181, 1.003, 5.499], [1.27, 0.757, 8.73], [8.176, 10.396, 11.998], [6.26, 1.692, 12.061], [0.269, 9.429, 5.634], [5.67, 9.144, 5.666], [7.687, 5.729, 13.357], [3.208, 7.62, 8.546], [2.613, 5.385, 7.474], [6.007, 6.398, 10.913], [7.86, 4.992, 8.035], [8.038, 2.604, 7.216], [4.803, 5.447, 11.165], [3.978, 0.631, 5.634], [2.709, 4.539, 6.09], [9.238, 6.006, 10.098], [2.595, 8.751, 9.506], [3.137, 3.019, 6.387], [5.168, 0.045, 7.931], [8.206, 8.943, 8.258], [1.332, 9.668, 9.133], [0.126, 0.5, 6.016], [1.202, 4.577, 5.497], [2.591, 0.856, 7.803], [3.64, 1.851, 12.312], [9.595, 8.329, 7.679], [6.825, 8.054, 5.94], [7.254, 7.81, 14.754], [2.78, 1.459, 6.302], [4.696, 1.774, 9.909], [8.992, 4.563, 5.696], [8.318, 7.174, 13.698], [10.44, 6.802, 5.705], [5.778, 9.728, 13.01], [10.389, 5.257, 6.178], [1.235, 8.315, 12.18], [3.793, 6.082, 8.314], [10.478, 9.207, 11.738], [9.491, 3.473, 9.593], [6.567, 10.614, 11.922], [3.939, 5.173, 5.202], [8.042, 10.459, 7.692], [7.034, 8.044, 7.569], [0.086, 0.824, 7.629], [4.993, 6.322, 7.271], [9.786, 8.22, 6.064], [7.77, 4.099, 6.686], [8.468, 8.903, 9.847], [9.235, 4.966, 8.905], [4.933, 0.222, 9.507], [6.305, 4.276, 6.027], [5.329, 0.082, 6.308], [0.124, 2.952, 10.635], [7.97, 1.132, 6.581], [10.423, 5.112, 7.813], [1.995, 7.861, 10.757], [4.644, 9.196, 16.961], [7.433, 0.721, 18.248], [6.092, 7.628, 22.451], [10.147, 7.654, 18.927], [2.515, 2.718, 17.366], [7.449, 7.623, 18.238], [7.602, 2.775, 16.392], [1.931, 10.845, 17.887], [8.854, 2.376, 20.689], [2.134, 9.373, 22.078], [4.721, 0.624, 20.978], [7.646, 5.726, 16.422], [9.968, 4.126, 20.978], [6.398, 5.87, 18.367], [6.133, 5.871, 20.495], [10.151, 6.112, 16.838], [9.626, 7.339, 14.606], [7.198, 9.443, 16.487], [8.534, 7.622, 22.504], [3.282, 0.624, 22.502], [3.605, 5.874, 20.69], [10.124, 0.609, 18.946], [0.841, 7.626, 22.45], [2.36, 6.589, 15.373], [6.092, 4.124, 22.453], [0.884, 9.372, 20.493], [3.282, 4.124, 22.506], [2.134, 5.874, 22.078], [8.533, 0.623, 22.502], [7.386, 9.373, 22.079], [9.75, 9.428, 16.794], [2.134, 2.372, 22.078], [3.974, 10.716, 15.097], [0.882, 5.874, 20.491], [1.957, 7.96, 17.818], [0.631, 9.424, 18.338], [4.959, 7.505, 18.827], [3.605, 2.375, 20.689], [8.856, 9.373, 20.689], [8.854, 5.875, 20.688], [8.583, 7.742, 16.53], [10.491, 4.175, 18.613], [1.507, 1.737, 14.295], [1.081, 6.786, 12.754], [8.533, 4.125, 22.505], [6.132, 2.366, 20.496], [3.617, 7.287, 16.822], [0.882, 2.365, 20.494], [10.267, 2.413, 14.03], [5.151, 2.389, 16.78], [7.385, 2.372, 22.08], [6.103, 9.399, 18.341], [5.611, 9.518, 15.007], [0.934, 6.142, 18.398], [0.89, 2.123, 18.306], [9.147, 4.21, 16.914], [4.719, 4.125, 20.982], [6.437, 2.416, 18.466], [3.282, 7.624, 22.503], [6.133, 9.372, 20.495], [5.018, 4.092, 18.861], [9.971, 0.625, 20.976], [7.385, 5.874, 22.08], [3.605, 9.374, 20.688], [0.842, 4.126, 22.447], [4.72, 7.626, 20.979], [6.092, 0.625, 22.451], [0.841, 0.624, 22.45], [4.734, 7.577, 14.881], [8.517, 0.662, 16.392], [9.966, 2.227, 16.892], [9.971, 7.625, 20.976], [3.187, 7.235, 13.735], [3.667, 0.793, 17.093], [6.574, 0.975, 15.117], [4.948, 0.654, 18.835], [8.391, 7.807, 12.198], [10.071, 4.2, 15.013], [3.683, 5.921, 12.271], [1.237, 4.094, 10.878], [5.103, 5.752, 16.742], [9.188, 0.911, 14.592], [1.959, 5.768, 11.175], [0.535, 6.024, 14.914], [3.847, 4.075, 17.23], [7.793, 6.042, 11.324], [2.751, 5.583, 17.86], [2.852, 0.581, 13.556], [6.19, 5.8, 14.937], [7.625, 4.158, 18.526]]}, "run_times": ["melt and quench of 2 cells with the learned potential PET-MAD, 64 runs (162 atoms): 2,001 to 4,975 s each on 4 vCPUs (AMD EPYC, Intel Xeon).", "r²SCAN relaxation, 128 runs (162 atoms): 108 to 693 s each on 16 vCPUs (AMD EPYC, Intel Xeon).", "HSE06 single point, 4 runs (162 atoms): 415 to 692 s each on 16 vCPUs (AMD EPYC)."]}